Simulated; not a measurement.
{"film": "amorphous In–Ga oxide (In:Ga = 1:2)", "defect": "an oxygen vacancy", "method": "Plane-wave PAW DFT in VASP 6.6.1, with the potentials In_d, Ga_d_GW, Zn, O and H, at 450 eV, in a periodic amorphous cell of about 72 metal atoms, made self-consistent at the one k-point (¼, ¼, ¼). Each run begins with a rough one in PBEsol, which in a charged cell gives a BRMIX warning, as it starts from neutral atoms. Every run is a single point at a structure that r²SCAN relaxed in our DFT code, in a cell that a learned potential had quenched. A defect's structure is a minimum from a search about one site. It needn't be the lowest there, nor its charge the stable one. The cell has one defect for about 100 O, and a uniform background cancels any charge. Its O are matched to the perfect film's by the least movement, which also names any vacant site, and a distance from the defect is from the nearest of that site and its H. r²SCAN and LAK are meta-GGAs, and HSE06 is a screened hybrid. A shift is a core electron's binding energy, as XPS sees it, less its element's mean in the perfect cell. An initial-state shift has no hole, and is that of the depth of r²SCAN's 1s level, for the metals too. A shift with the hole comes from the cost in total energy of taking an electron from one atom's O 1s, In 3d, Ga 2p or Zn 2p shell and out of the cell, while the valence electrons relax, without spin, and the atoms and the other core electrons are held. That cost less the 1s level's depth is set against its mean over eight O, or two atoms of that metal, drawn at random from the perfect cell, and the difference is added to the initial-state shift. A defect's cell is aligned with the perfect one on the levels of the half of the atoms that lie furthest from the defect. The atoms described are any hydroxyl's O, the nearest metal to any H on metal and, where electrons are trapped, the nearby metal or pair of metals whose spheres gain most s electrons in r²SCAN. Beside an H, those must also match the metals that hold the electrons in our DFT code. If that leaves no O or no metal, the most changed one is added, which is that within 4 Å whose 1s level the defect moves most, up or down. In, Ga and Zn count as bonded to O within 2.65, 2.35 and 2.5 Å, and to H within 2.45, 2.2 and 2.25, and H to O within 1.3.", "film's_making": "The film is modelled by 8 cubic, periodic and stoichiometric cells of 180 atoms, with no surface and no hydrogen of their own. A learned potential cooled each from a melt, at 10 K/ps from 1,900 to 700 K, at no pressure. r²SCAN relaxed the cells to zero pressure, though a cube keeps a shear stress of about 1 GPa, and aged them: it put a vacancy (neutral, and +2) or a proton at each O, or a hydride beside each metal atom, relaxed, undid that and relaxed again, and kept any form that was over 0.04 eV lower with no O–O or metal–metal bond. A wider search can still find lower ones. A sputtered or ALD film isn't made so, and its structure may differ.", "known_errors": "An initial-state shift can have the wrong sign beside a defect: in our first 450 or so defects, r²SCAN's hole added 0.4 to 1.0 eV at a hydroxyl, and took 0.3 to 1.0 eV from a metal with trapped electrons, 0.2 ± 0.1 from a hydride's metal and 0.1 ± 0.2 from an O beside a vacancy. Beside a charged defect that was alone, with no free carriers, the shifts would be roughly 0.2 eV higher for each positive charge and lower for each negative one, which can be 100% of them, and that isn't added. The few drawn atoms leave the zero of the shifts with a hole unsure by about 0.04 eV, or 8% of a shift of 0.5 eV. In five defects' cells, a cutoff of 600 eV or four k-points moved r²SCAN's shifts by at most 0.01 eV, or 2% of their mean size. Between gases, such shifts were within about 5% of those of PySCF with all electrons, though each metal had only two or three gases. No larger cell was tried, and no second code has repeated a film.", "lab_check": "Against hydroxyls' measured O 1s shifts in eight crystalline hydroxides and oxyhydroxides, r²SCAN's were 14% (0.16 eV) off on average, mostly too small, which passes our bar of 25%. LAK's and HSE06's were 12% off. In amorphous InGaZnO₄, ZnGa₂O₄ and ZnAl₂O₄, seven separations of O 1s from a metal's line, less the same in that metal's own oxide, were 92% (0.23 eV) off in r²SCAN, which misses that bar, though the sources themselves scatter by 0.1 to 0.3 eV. The shifts of metal–metal bonds in GaSe and InSe had the right sign and were 33% too small, but are too few for a test. No shift at a vacancy or a hydride was checked.", "series": "XPS shifts: oxygen vacancies in amorphous In–Ga oxide (In:Ga = 1:2)", "cell": {"name": "cell 1, site 165", "atoms_with_no_defect": "In24 Ga48 O108", "side_Å": 13.02, "film's_density_g/cm³": 5.82}, "charge": "+2", "metals_about_the_vacant_site_in_the_perfect_film": "InGa2", "atoms_within_4_Å_of_the_defect_or_described_below,_by_their_numbers_in_this_cell,_xyz_in_Å": "the vacant site: 0.00 0.00 0.00; O 97: 0.53 0.50 1.21; O 100: -1.49 -0.53 -0.41; Ga 36: -0.84 -0.79 1.31; Ga 59: 0.06 1.90 0.19; In 17: -0.30 -0.13 -2.22; O 84: 0.19 1.87 -1.67; O 147: -2.10 0.32 2.18; O 141: 1.99 -0.39 -2.32; O 109: -1.75 2.53 0.11; O 156: 1.74 -2.56 0.20; In 1: 2.43 0.18 2.13; O 102: 3.24 -0.20 0.13; O 129: -0.27 -2.26 -2.35; O 120: -1.12 -2.32 2.27; O 163: 1.32 -1.45 2.82; Ga 34: 2.86 -1.61 -1.16; O 76: 1.17 3.29 0.60; Ga 40: -3.01 1.65 1.24; Ga 30: 0.68 -3.53 -1.07; O 142: -2.23 0.30 -3.02; In 19: -3.53 -0.22 -1.40; O 103: -1.19 -3.71 -0.39", "about_this_form": ["A wider search in r²SCAN has since found a lower form at this site and charge."], "atoms": [{"line": "O 1s of atom 97", "is": "the most changed O within 4 Å", "neighbours_(and_how_many_O_each_metal_has)": "Ga at 1.80 Å (4 O), Ga at 1.88 Å (4 O), In at 2.13 Å (5 O)", "from_the_defect_Å": 1.42, "in_the_perfect_film": "Ga at 1.86 Å (4 O), Ga at 1.88 Å (5 O), In at 2.10 Å (5 O)", "moved_from_there_Å": 1.4, "initial-state_shift_in_r²SCAN_eV": 0.41, "of_which_the_change_from_the_perfect_film_eV": 0.62, "shift_with_the_hole_eV": {"r²SCAN": 0.55, "LAK": 0.57, "HSE06": 0.56}}, {"line": "Ga 2p of atom 59", "is": "the most changed metal within 4 Å", "neighbours": "O at 1.80, 1.83, 1.87 and 1.92 Å; nearest metal Ga at 2.93 Å", "from_the_defect_Å": 1.91, "in_the_perfect_film": "O at 1.88, 1.88, 1.91, 1.96 and 2.07 Å; nearest metal Ga at 2.97 Å", "moved_from_there_Å": 0.15, "initial-state_shift_in_r²SCAN_eV": 0.34, "of_which_the_change_from_the_perfect_film_eV": 0.23, "shift_with_the_hole_eV": {"r²SCAN": 0.34, "LAK": 0.35, "HSE06": 0.33}}], "other_atoms_within_4_Å": {"columns": "the atom (and its neighbours), its distance from the defect in Å, its initial-state shift in r²SCAN, and the change in that from the perfect film, in eV", "rows": ["O 100 (In2Ga) 1.64 -0.36 0.24", "Ga 36 (4 O) 1.74 0.01 0.15", "In 17 (6 O) 2.24 -0.14 0.15", "O 84 (In2Ga, was In2Ga2) 2.52 0.43 0.42", "O 147 (Ga3) 3.04 0.24 -0.14", "O 141 (InGa2) 3.08 -0.28 -0.09", "O 109 (Ga3) 3.08 1.01 0.38", "O 156 (Ga3) 3.10 0.34 0.07", "In 1 (5 O) 3.24 0.37 0.10", "O 102 (InGa2) 3.25 -0.03 -0.23", "O 129 (InGa3) 3.27 0.14 0.12", "O 120 (InGa2) 3.44 -0.35 0.18", "O 163 (InGa2) 3.44 0.14 0.02", "Ga 34 (5 O) 3.48 0.08 -0.11", "O 76 (Ga3, was InGa3) 3.55 0.05 0.19", "Ga 40 (4 O) 3.65 0.29 0.03", "Ga 30 (5 O) 3.75 0.07 0.07", "O 142 (In2Ga) 3.77 -0.82 0.00", "In 19 (6 O) 3.80 -0.34 0.17", "O 103 (InGa2, was In2Ga2) 3.92 -0.17 0.22"]}, "initial-state_shifts_in_r²SCAN_of_the_cell's_107_O": {"mean_change_from_the_perfect_film_of_the_14_within_4_Å_eV": 0.14, "greatest_eV": {"here": 1.01, "at_the_same_sites_in_the_perfect_film": 0.63}, "number_over_+0.8_eV": {"here": 2, "at_the_same_sites_in_the_perfect_film": 0}}, "rough_addition_to_the_shifts_beside_the_defect_if_it_were_alone,_with_no_background_or_free_carriers,_as_a_point_charge_in_the_film's_calculated_static_permittivity_eV": 0.4, "mean_seconds_for_one_hole_on_16_vCPUs,_with_the_last_two_starting_from_r²SCAN's_orbitals": {"the start in PBEsol": 330, "r²SCAN": 530, "LAK": 658, "HSE06": 3958}, "run_times": ["r²SCAN ground state, with core levels and field gradients, in VASP, 2 runs (179 to 180 atoms): 533 to 845 s each on 16 vCPUs (AMD EPYC).", "single points with a core hole in r²SCAN, then LAK, then HSE06, in VASP, 2 runs (179 atoms): 5,437 to 5,517 s each on 16 vCPUs (AMD EPYC, Intel Xeon).", "LAK ground state, with core levels and field gradients, in VASP (179 atoms): 950 s on 16 vCPUs (Intel Xeon).", "HSE06 ground state, with core levels and field gradients, in VASP (179 atoms): 3,285 s on 16 vCPUs (Intel Xeon)."]}